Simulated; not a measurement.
{"formula": "LiGdCr2O8", "space_group": "I-4m2", "property": "relaxed structure and formation energy", "method": {"name": "r²SCAN", "program": "dft", "known_error": "On oxides and halides in our tests, it missed measured formation enthalpies by 0.07 eV per atom and volumes by 1% on average. Its competing phases and elements may have used any of our builds. Put on one zero, their energies agreed within 0.13 meV per atom in nine of ten, but about one magnetic run in fifty ended in another state."}, "notes": ["A learned potential took the relaxation's first steps, and DFT finished it. No distortion of lower symmetry was looked for, except any that an order of spins or orbitals brings, so the crystal may be unstable against one.", "The hull is built from a list of measured and predicted phases of these elements, in the same method. Most of those were relaxed by a learned potential and then loosely by DFT, which in a few left the potential's cell as it was.", "In our tests the cohesive energies of 22 transition metals missed by 0.4 eV per atom on average, and a compound carries its elements' errors in proportion.", "A label such as Cr1 counts that element's sites, in the structure's order.", "Our list of phases has no other structure of this formula, so none was compared.", "The gap in r²SCAN is typically 20 to 30% too narrow, by our tests.", "r²SCAN can choose the wrong magnetic order, or give one to a crystal that really has none."], "caution": "Some of these results are doubtful; see the notes after them.", "structure": {"cell": {"a": 7.102, "c": 6.196}, "sites": [["Li", "2a", 0, 0, 0], ["Gd", "2c", 0, 0.5, 0.25], ["Cr", "2b", 0, 0, 0.5], ["Cr", "2d", 0, 0.5, 0.75], ["O", "8i", 0.1844, 0, 0.6577], ["O", "8i", 0.3182, 0, 0.0859]], "relaxed_in": "r²SCAN", "before_relaxation": {"source": "a calculated one, made by putting other elements into a structure from the Materials Project or the Crystallography Open Database and relaxing it with the learned potential PET-OMat", "space_group": "I-4m2", "cell": {"a": 7.187, "c": 6.244}, "sites": [["Li", "2a", 0, 0, 0], ["Gd", "2c", 0, 0.5, 0.25], ["Cr", "2b", 0, 0, 0.5], ["Cr", "2d", 0, 0.5, 0.75], ["O", "8i", 0.1847, 0, 0.6584], ["O", "8i", 0.3189, 0, 0.0846]]}}, "values": {"formation_energy_eV_per_atom": -2.364, "energy_above_hull_meV_per_atom": 3, "cohesive_energy_eV_per_atom": 5.31, "band_gap_eV": 2.4, "gap_is_direct": true, "least_direct_gap_eV": 2.4, "density_g_per_cm3": 4.21, "volume_Å3_per_atom": 13.02, "magnetic_order": "ferromagnetic", "kind_of_order_is_decided_in_this_method": false, "net_moment_μB_per_formula_unit": 7.0, "dimensions_of_bonding": 3, "is_polar": false, "nearest_neighbours_Å": {"Cr–O": 1.63, "Gd–O": 2.31, "Li–O": 2.32}, "neighbours": {"Li": "8 O (4 at 2.32 and 4 at 2.49 Å) [distorted LiO₈ triangular dodecahedron]", "Gd": "8 O (4 at 2.31 and 4 at 2.45 Å) [distorted GdO₈ triangular dodecahedron]", "Cr1": "4 O at 1.63 Å [CrO₄ tetrahedron]", "Cr2": "4 O at 1.64 Å [CrO₄ tetrahedron, angles 104 to 113°]", "O1": "1 Cr at 1.63 Å, 1 Gd at 2.31 Å and 1 Li at 2.49 Å", "O2": "1 Cr at 1.64 Å, 1 Li at 2.32 Å and 1 Gd at 2.45 Å"}, "shortest_distances_of_other_pairs_Å": {"Li–Cr": 3.1, "Gd–Cr": 3.1, "Li–Gd": 3.87, "Cr–Cr": 3.87}, "lowest_mixture_of_other_formulas": [{"formula": "Gd2Cr3O12", "space_group": "P-42_1m", "share_of_atoms": 0.708, "formation_energy_eV_per_atom": -2.459, "structure_is_by_analogy": true}, {"formula": "Li2CrO4", "space_group": "R-3", "share_of_atoms": 0.292, "formation_energy_eV_per_atom": -2.143, "structure_is_from": "the Materials Project"}], "energy_above_that_mixture_meV_per_atom": 3}, "notes_on_the_results": {"notes": ["Another state ties with parallel spins, which are shown by convention.", "The lowest orders that were compared lie within 1 meV per magnetic atom of each other, so in this method the crystal would order only below about 10 K, if at all, unless other pairs of spins couple more strongly.", "Through its 8 O, Li shares edges with 4 Gd and 2 Cr, and corners with 4 Cr. Through its 8 O, Gd shares edges with 4 Li and 2 Cr, and corners with 4 Cr. Through its 4 O, Cr1 shares edges with 2 Li, and corners with 4 Gd. Through its 4 O, Cr2 shares edges with 2 Gd, and corners with 4 Li.", "The formation energy is relative to bcc Li, ferromagnetic hcp Gd, antiferromagnetic bcc Cr and O₂ molecules.", "The magnetic order is undecided, since the lowest states are too close to rank with confidence.", "The band gap is direct, at Γ. Both edges of the gap belong to the majority spin."]}, "run_times": {"relaxation_and_ground_state": ["r²SCAN single point, 7 runs (spin-polarised): from 14 s (12 atoms, 4×4×4 k-mesh, light settings) to 72 s (48 atoms, 16 k-points, light settings) on 4 vCPUs (Intel Xeon), summing to 4.0 min.", "r²SCAN single point, 2 runs (spin-polarised): 22 s (48 atoms, 4×4×4 k-mesh) and 33 s (24 atoms, 128 k-points) on 16 vCPUs.", "r²SCAN relaxation (12 atoms, 4×4×4 k-mesh, spin-polarised, 6 steps): 24 s on 4 vCPUs (Intel Xeon).", "r²SCAN single point with band energies (12 atoms, 256 k-points, bands at 60 k-points, spin-polarised): 11 s on 16 vCPUs (AMD EPYC).", "r²SCAN single point with band energies (12 atoms, 256 k-points, bands at 3 k-points, spin-polarised): 43 s on 4 vCPUs (Intel Xeon).", "Together these used 38 vCPU-minutes."]}}